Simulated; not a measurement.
{"material": "amorphous Si₈₈Zr₁₂ oxynitride with 83% N", "nominal_atomic_percent": {"N": 48.61, "O": 9.96, "Si": 36.46, "Zr": 4.97}, "how_its_cells_were_made": "The learned potential PET-MAD-S 1.6 cooled 6 melts of about 99 atoms (starting temperature 3500 to 4200 K) at 77 to 92 K/ps, with its pressure corrected to DFT's, to 45% of their starting temperature, and then to 300 K in a few ps. VASP, in r²SCAN+rVV10 without spin, then relaxed each glass's atoms and volume at 0 K. Springs kept the hot anions from pairing. So fast a quench leaves more disorder than a real glass has, and the composition may really crystallise or unmix.", "cell": "Number 4 of 6. One cell's values scatter about the glass's.", "atoms_in_the_cell": {"N": 48, "O": 10, "Si": 36, "Zr": 5}, "structure": {"method": "A learned potential's quench, last relaxed in r²SCAN+rVV10 by our DFT code.", "cubic_cell_side_angstrom": 10.585, "positions_angstrom": {"N": [[3.0, 8.72, 6.47], [7.13, 3.53, 0.09], [7.09, 10.39, 4.61], [3.24, 0.75, 2.15], [8.45, 1.32, 0.11], [1.59, 9.8, 3.82], [10.22, 0.09, 8.95], [0.75, 10.51, 6.33], [4.54, 3.36, 1.34], [4.21, 6.12, 1.92], [7.26, 7.07, 6.05], [4.24, 8.99, 3.87], [8.43, 5.57, 4.22], [0.36, 4.55, 3.89], [2.14, 7.06, 4.27], [1.31, 7.11, 8.31], [9.05, 7.87, 10.43], [2.21, 4.05, 8.4], [2.15, 4.45, 0.56], [8.37, 3.11, 8.26], [9.67, 4.91, 1.15], [0.99, 2.65, 1.99], [2.13, 9.58, 8.68], [6.24, 1.59, 8.83], [1.42, 5.03, 6.28], [6.83, 7.34, 8.8], [4.05, 7.17, 8.73], [2.98, 4.08, 3.43], [0.11, 2.36, 7.43], [10.52, 2.81, 10.13], [1.36, 1.97, 4.65], [0.45, 0.27, 0.99], [6.5, 9.73, 7.38], [5.69, 5.11, 7.45], [0.06, 8.25, 2.32], [6.93, 9.81, 10.15], [8.73, 0.78, 6.63], [8.41, 9.86, 1.93], [7.02, 5.46, 1.91], [5.79, 4.76, 4.59], [10.36, 7.24, 4.98], [2.53, 1.68, 10.25], [6.63, 2.0, 6.12], [9.8, 10.55, 3.8], [8.11, 3.44, 2.98], [3.1, 1.14, 7.5], [6.22, 1.01, 1.84], [5.0, 2.26, 3.72]], "O": [[4.48, 10.35, 9.47], [4.54, 6.81, 5.59], [5.56, 5.53, 10.28], [3.93, 3.35, 5.89], [6.56, 7.67, 0.94], [8.21, 8.07, 3.72], [10.33, 5.01, 8.47], [8.97, 8.45, 7.53], [8.94, 3.26, 5.45], [4.44, 3.45, 9.42]], "Si": [[6.0, 10.5, 8.91], [8.28, 2.42, 6.68], [7.36, 8.18, 10.17], [10.05, 3.43, 8.59], [3.52, 7.92, 4.99], [10.18, 9.94, 2.15], [1.45, 3.24, 3.52], [1.83, 1.31, 1.24], [7.36, 8.16, 7.4], [8.12, 4.19, 1.32], [1.0, 5.91, 4.94], [9.33, 4.14, 4.15], [5.85, 5.96, 5.94], [5.41, 6.33, 8.7], [7.15, 0.26, 6.25], [2.73, 3.42, 9.85], [8.64, 7.05, 4.97], [3.05, 0.45, 9.12], [10.24, 0.72, 7.4], [0.47, 3.86, 0.83], [7.06, 4.88, 3.51], [8.26, 9.73, 3.66], [4.72, 1.78, 2.1], [3.39, 4.69, 1.83], [5.48, 3.85, 0.04], [10.09, 1.08, 10.31], [7.4, 0.2, 0.9], [7.59, 2.3, 9.56], [5.66, 6.34, 1.24], [2.31, 10.18, 7.0], [0.66, 0.41, 4.67], [4.38, 3.69, 4.36], [1.27, 5.44, 7.92], [2.8, 7.99, 8.11], [3.18, 10.03, 3.27], [0.87, 8.14, 3.85]], "Zr": [[5.22, 3.01, 7.42], [9.08, 7.05, 1.67], [1.9, 2.87, 6.62], [10.43, 8.52, 8.9], [6.92, 1.73, 3.8]]}}, "density": {"method": "The volume that VASP's r²SCAN+rVV10 gave after the learned potential's quench.", "known_error": "It was 4% from the measured density (root mean square) in 45 oxide glasses and dense films.", "g_per_cm3": 3.22}, "thermal_conductivity": {"method": "Calculated by the harmonic theory of Allen and Feldman, in r²SCAN+rVV10 without spin, by our plane-wave PAW DFT code. That relaxed the cell's atoms again at its volume, to 0.003 eV/Å, and found its force constants by perturbation theory, at 500 eV and Γ. They were interpolated to 4×4×4 wavevectors, with the long-ranged forces of the Born charges. A mode's diffusivity sums its couplings to the others by the heat flux, and we gave that sum's delta function a Gaussian's standard deviation of 1.7 meV, which is four spacings of the lower half of the modes. The modes have Bose–Einstein statistics, and the structure is frozen at every temperature. Anharmonicity, the long free paths of sound waves, any electrons' heat and a film's interfaces are left out.", "known_error": "It usually reads low, and it failed its check on films. For about 55 bulk oxide glasses at room temperature, it gave a median 0.8 of the measured value, and 0.65 to 1.1 for eight in ten. About a quarter of those were measured as diffusivities, which we multiplied by our own heat capacities. For 19 oxide and nitride films the median was 0.8 too, but that range was 0.5 to 1.6, and it predicted the changes between one laboratory's films no better than assuming none. In–Zn and In–Ga–Zn oxides read 0.45 to 0.75, and no oxide of Hf or Zr could be checked. Other temperatures are nearly unchecked, and the cold values can be much lower still, as Si₃N₄'s was at 100 K.", "at_300_k_w_per_m_k": 1.09, "along_x_y_and_z_at_300_k_w_per_m_k": [1.07, 1.08, 1.11], "by_temperature_w_per_m_k": {"100 K": 0.409, "150 K": 0.649, "200 K": 0.836, "250 K": 0.979, "300 K": 1.09, "400 K": 1.23, "500 K": 1.32, "600 K": 1.38}}, "dielectric_response": {"method": "Perturbation theory in r²SCAN+rVV10 by our DFT code, on a shifted 2×2×2 mesh, with the ions' part from the harmonic modes at Γ. One soft mode can dominate that part in a cell.", "known_error": "These weren't themselves checked against measurements. In 356 oxide cells both constants were a median 2% above those of a method in VASP, whose static constant erred by about 25% against measured oxides. That one was 1.6 to 1.8 times too high for five of nine films with much La or Zr, and only 0.4 to 0.6 of the four highest measured constants, those of Nb₂O₅, SrTa₂O₆, LaLuO₃ and a bismuth borate.", "electronic_dielectric_constant": 4.15, "static_dielectric_constant": 10.9, "mean_born_charges_e": {"N": -2.49, "O": -2.18, "Si": 3.27, "Zr": 4.76}}, "run_times": ["r²SCAN+rVV10 relaxation, perturbation theory with a field and Allen–Feldman sums in our DFT code (99 atoms): 315 s on 16 vCPUs (AMD EPYC)."]}